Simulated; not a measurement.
{"formula": "SrNiF6", "space_group": "R-3m", "property": "point defect", "of": {"defect": "O on F's site"}, "method": {"name": "r²SCAN supercell at one k-point, searched from several starting structures in PBEsol, corrected for its size, and set against HSE06's band edges", "program": "VASP 6.6.1, with our DFT code for the band edges and the permittivity, our DFT code for the search for higher spins, and pydefect 0.10.1 for the correction", "known_error": "Twenty-four acceptors' levels were 0.26 eV from measured ones on average, and mostly too deep; formation energies were 0.5 eV off for Schottky and Frenkel pairs, nearly all in halides, and a like calculation of neutral oxygen vacancies was 0.8 eV off."}, "notes": ["Charges from +1 to −1 were calculated, in a supercell of 72 atoms whose images lie 9.7 Å apart. There, at one mean-value k-point, away from Γ, VASP relaxed nine defect structures with PBEsol, and then, with r²SCAN, the best at each charge that the defect held. A relaxation stops, often at its first step in the second functional, once it is predicted to gain under 4 meV more in the first or 8 meV in the second, and that gain is counted. One that runs out of steps may have up to 50 meV left. The size correction (after Kumagai and Oba) uses a static permittivity of 7.5 to 10.2 by axis.", "F₂ and O₂ are taken as no richer than at 1000 K and 1 bar, and all else is at 0 K.", "The remaining notes are on the crystal's structure and ground state.", "The gap of a halide in r²SCAN is typically 25 to 35% too narrow, by our tests."], "caution": "Some of these results are doubtful; see the notes after them.", "structure": {"cell": {"a": 7.106, "c": 6.625}, "sites": [["Sr", "3a", 0, 0, 0], ["Ni", "3b", 0, 0, 0.5], ["F", "18h", 0.115, 0.885, 0.6614]], "relaxed_in": "r²SCAN", "starting_structure": "a measured one from the Crystallography Open Database"}, "values": {"host_band_gap_eV": 3.94, "stable_charges": null, "transition_levels": [{"charges": "+1/0", "above_valence_band_eV": 1.11, "below_conduction_band_eV": 2.82}, {"charges": "0/-1", "above_valence_band_eV": null, "below_conduction_band_eV": null}], "formation_energy_with_fermi_level_at_valence_band_top_eV": {"+1": null, "0": 2.8, "-1": null}, "formation_energy_with_fermi_level_in_mid_gap_eV": 2.8, "growth_for_these_energies": {"favours_the_defect": "most", "chemical_potentials_from_elements_at_0_K_eV": {"O": -1.1, "F": -1.14}, "in_equilibrium_with": ["O₂ gas at 1000 K and 1 bar", "solid SrNiF₅ (structure by analogy)"]}, "unpaired_electrons": {"+1": null, "0": 1, "-1": null}}, "ground_state": {"method": "r²SCAN", "program": "our DFT code", "energy_above_hull_meV_per_atom": 0, "magnetic_order": "none"}, "notes_on_the_results": {"notes": ["Aligned by the mean electrostatic potential, HSE06's valence-band top lies 1.26 eV below r²SCAN's, and its conduction-band bottom 0.69 eV above r²SCAN's, whose gap is 1.98 eV with the supercell's settings. Unless it is said below, a deep level stays put while those edges move, so its depth changes by that edge's shift.", "At a charge of −1, it has 1 Ni at 1.76 Å and 2 Sr at 2.57 to 2.63 Å, where F had 1 Ni at 1.77 Å and 2 Sr at 2.65 to 2.69 Å. At a charge of 0, with one unpaired electron and 84% of the atoms' spin on one O, it has 1 Ni at 1.77 Å and 1 Sr at 2.74 Å, where F had 1 Ni at 1.77 Å and 1 Sr at 2.65 Å. At a charge of +1, it has 1 F at 1.46 Å and 1 Ni at 1.86 Å, where F had 1 Ni at 1.77 Å and 1 Sr at 2.65 Å (of which 1 Sr is now 2.90 Å away), and lies 0.4 Å off the site, and one F atom has moved 0.8 Å towards the defect's site.", "Where a closed shell's last filled and first empty orbitals lay close in energy and were at least partly localised, our DFT code relaxed it in r²SCAN both without spin and as a triplet. For the charge of −1, where they lay 0.11 eV apart, the triplet lies 0.18 eV higher than the closed shell once the spread carriers have moved with the band edges (0.51 eV lower before). So the spin at −1 is unsure in r²SCAN. No state with opposed spins and no net moment was sought.", "For the charge of −1 the higher spin is passed over only for how its spread carriers are counted. With the true, wider gap the defect might hold them otherwise than in r²SCAN, and that spin might then be the lower. So the energy at a charge of −1 turns on that, and isn't settled. That leaves the list of stable charges and the level (0/−1) unsettled.", "Not every starting structure settled in the search for a distortion that traps a hole at a charge of −1, so a lower state at a charge of 0 may have been missed.", "These numbers aren't settled, and are only for information. With the Fermi level at the valence-band top, the formation energy came out at 6.65 eV at a charge of −1. Counted from the valence-band top, the runs put the level (0/−1) at 3.85 eV.", "The level (+1/0) lies inside r²SCAN's own valence band, and would leave the gap if it moved with that edge to HSE06's. By this method, the last electron at a charge of −1 is bound hardly more deeply, if at all, than one that traps itself in the perfect crystal, which gains 1.05 eV with its self-interaction avoided. So it may belong or pass to the host, and that charge may not be stable. Only the nearest neighbours are listed, so longer bonds may be left out. The host's Ni may turn high-spin beside a defect, which wasn't sought, so lower states may have been missed. In such a compound of Ni, HSE06's gap may be too wide as well as too narrow, and the levels' depths err with it. The edges' error also passes into the formation energies of charged states, and of those with a shallow or localised carrier.", "With two or more holes, this defect may have a lower structure than the search found, since the atoms around it can then bond or move in more ways than were tried. So the values that this is likeliest to change aren't given, and the others are for the structures that were found.", "The remaining notes are on the crystal's structure and ground state.", "An estimate puts this formula's other structure higher. It rests on a stored DFT result in our DFT code's r²SCAN."]}, "run_times": {"this_property": ["Our DFT code, r²SCAN single point (8 atoms, 100 k-points): 7 s on 4 vCPUs (AMD EPYC).", "Our DFT code, HSE06 single point with band energies (8 atoms, 5×5×5 k-mesh, bands at 3 k-points): 30 s on 16 vCPUs (AMD EPYC).", "Our DFT code, r²SCAN single point with band energies (8 atoms, 176 k-points, bands at 4 k-points): 6 s on 4 vCPUs (AMD EPYC).", "Our DFT code, r²SCAN DFPT Γ-point phonons, permittivity and Born charges with their ground state (8 atoms, 160 k-points, further k-points of its own for the field's response): 22 s on 16 vCPUs (AMD EPYC).", "pydefect, finite-size charge corrections, 9 runs: 3 s each on 4 vCPUs (AMD EPYC), summing to 27 s.", "Our DFT code, r²SCAN relaxation of a supercell's atoms, to compare its spins, 2 runs (72 atoms, 1 k-point): 73 s (2 steps) and 10 min (spin-polarised, 6 steps) on 4 vCPUs (Intel Xeon).", "Its runs, timed or not, include those on the perfect crystal, and any on an element, but not those behind its hull of competing phases."]}}